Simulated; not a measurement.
{"title": "Selective deposition: a molecule's loss from a full layer of SiMe₃(NMe₂) [(dimethylamino)trimethylsilane] on bare C54-TiSi₂(001), by H₂O [water]", "notation": "A star marks what is bound to the surface. Where an atom or a bond is called the face's, it may be the layer's.", "scope": "Only a few sorts of loss were searched, and “the by-product” is whatever leaves the layer. The co-reactant has to react within the layer. Any that splits elsewhere on the metal and diffuses in is left out. No other isomer of what leaves was searched.", "series": [{"series": "Selective deposition: a molecule's loss from a layer of SiMe₃(NMe₂) [(dimethylamino)trimethylsilane] on each surface, by H₂O [water]", "what_changes": "the surface"}, {"series": "Selective deposition: a molecule's loss from a layer of each inhibitor on bare C54-TiSi₂(001), by H₂O [water]", "what_changes": "the inhibitor"}, {"series": "Selective deposition: a molecule's loss from a layer of SiMe₃(NMe₂) [(dimethylamino)trimethylsilane] on bare C54-TiSi₂(001), by each co-reactant", "what_changes": "the co-reactant"}], "method": {"slab": "The slab was cut from the bulk crystal, with 4 atomic layers. The lowest 2 are held at the bulk's places. It carries a layer of SiC₅H₁₄N and H from SiMe₃(NMe₂), held by C–Si and N–Ti bonds (SiMe₃(NMe₂) → SiC₅H₁₄N* + H*), with 2 in the cell, or 1.3 per nm². Learned potentials proposed that packing, and it's full by our own criterion. For each sort of loss up to three molecules were tried, from the half that the potential finds better held (or the nearest pairs, for a disulfide), and the easiest is given. A weaker one may go sooner, and the last ones later. For this record DFT relaxed all but the 48 held atoms of the slab's 140 (Ti₃₂Si₆₆C₁₀H₃₀N₂), in a periodic cell of 12.55 by 12.62 Å at 98° (1.57 nm²) that is 27.5 Å high.", "dft": "Plane-wave PAW DFT, with a cutoff of 540 eV (around which the plane waves fade out), a 2×2 mesh of k-points shifted from Γ by 0.5 and 0.5 of a step, Gaussian smearing of 0.2 eV and a dipole correction. Each gas is one molecule in a box, at the same cutoff. Structures were converged on r²SCAN+rVV10's own forces, to 0.03 eV/Å unless a doubt says otherwise, by our optimiser, in which a learned potential only chooses the next point. Each energy is then a single point with a search for lower electronic states, magnetic ones included. The values in optB88-vdW, rev-vdW-DF2 and RPBE are such single points on r²SCAN+rVV10's structures, and not those methods' own minima or saddles. RPBE has no dispersion term, so can put a state that dispersion binds, as it does a large adsorbed molecule, far too high.", "search_for_poses": "The bound state is the lowest unreacted one that the searches for reactions met, so only places near the reacting sites were tried.", "search_for_reactions": "The sorts of reaction were chosen by rule, from the molecule's groups and the face's sites. Each was searched with the potential PET-MAD (PET-MAD-S 1.6, learned from r²SCAN without spin), with D3(BJ) added, from many docked starts at a few sites of each kind, by climbing from half-made bonds and by driving them. DFT followed the likeliest paths of the likeliest sorts, going by their tops and by how firmly their products are held. A product is its own path's, and a lower one may lie at another site. A saddle has a negative curvature in DFT, and was followed down on both sides. No barrier was searched for between the gas, the bound state and a path's own start. A lower path, or another reaction altogether, may exist.", "warnings": "The optimiser's points go through the program's interface for dynamics, which can warn of a trajectory's energy whenever the search jumps to an unrelated structure. A real change of electronic state at a given structure shows against its single point, and is then listed as a doubt.", "states": "All of these are r²SCAN+rVV10's, unless a key names another method. An atom's number is its place in the cell, and a bonded neighbour is any atom within about 1.3 times the sum of the covalent radii, which at a saddle can be a mere contact. Energies count from the surface before the step, with any arriving gas far away. An imaginary wavenumber is from DFT's curvature along a direction that the optimiser's model gave, so its size is a lower limit. Where a molecule has no bound empty level, its LUMO is a state of its box. A d band's centre is taken from 10 eV below the Fermi level to 5 eV above. The dipole is the whole cell's, and is positive where its positive end is on top. Lists of vibrations hold the other atoms still, and so can give a smaller imaginary one. Positions are those of the molecule and the atoms that hold it, with the vacuum along +z."}, "known_errors": ["This method's transition states missed our check against measurements: r²SCAN+rVV10 put 18 of 19, mostly of small molecules on silicon and metals, lower against the gas than experiments do, and was off by 0.38 eV on average (76% of their mean size, or 3.7 decades in a rate at 250 °C), and rev-vdW-DF2 by 0.30 eV (59%). A second check judged r²SCAN+rVV10's mean errors by pass marks that we fixed beforehand. Its measurements are mostly of small molecules, and its desorptions mostly of weakly bound ones, near 200 K. The 55 free-energy barriers to desorption from metals were 22% off, mostly too high, which passes, but is no better than guessing one value for all (rev-vdW-DF2 was 30% off, mostly too low, and misses). Without Au and Ag r²SCAN+rVV10's error is 32%, which would miss. The 31 on bare oxides and graphite were 18% off, which passes (rev-vdW-DF2 was 29% off, and misses). The 20 prefactors of desorption were 1.5 decades off, mostly too high, which only just passes, but is no better than guessing one value for all. The 16 free-energy barriers to a first reaction on metals were 26% off, mostly too low, which misses (rev-vdW-DF2 was 26% off, mostly too low, and misses). The 14 free-energy barriers to a layer's decomposition on metals were 51% off, mostly too high, which misses, and is no better than guessing one value for all (rev-vdW-DF2 was 50% off, and misses). The worst was four times too high, in a perfect layer that left its fragments no free site, and 3 more layers gave no value. The 10 chances that a precursor reacts at a collision were 4.2 decades off, too high in 8, which misses, and is no better than guessing one value for all (rev-vdW-DF2 was 4.0 decades off, too high in 8, and misses). About half of those references are our estimates from the dose that saturates a face, whereas the calculation is for its best site. The 12 chances that H₂ or CH₄ reacts at a collision with a metal were 1.6 decades off, too high in 12, which passes (rev-vdW-DF2 was 1.0 decades off, too high in 10, and passes). The 43 full layers' densities were 27% off, which misses. On metals the outcome was right for 42 of 43 molecules that react on heating, and 18 of 27 that leave whole, which misses. Another 5 of its slowest cases hadn't ended. No rate was checked for a precursor of Mo, Ru or Hf, on a native oxide, or for any precursor on a layer.", "Outside the rates, energies are electronic ones, extrapolated to no smearing, with no zero-point, thermal or entropy terms and no spin–orbit coupling. They hold for this slab and coverage, and the slab's size wasn't varied for this case.", "The layer is one small, perfect patch, and its neighbours' rearranging adds noise to every energy. A molecule beside a gap, a step or an earlier loss may go much sooner. One that has made further bonds to the face or to its neighbours, which this layer leaves out, may go much later.", "These are calculated steps on ideal slabs, and no forecast of whether or where a film grows, even where the methods agree. A rule that we built on such steps called 22 of 50 published cases of selective deposition rightly (44%), where always saying “no selectivity” gets 25.", "The TiSi₂(001) slab isn't in its lowest form. The values here count from the slab as it was prepared, unless they say otherwise. We didn't test whether a state has taken a lower form."], "binding": {"value": {"quantity": "adsorption energy, which is negative where it binds. With its sign turned it's the barrier to desorption, if none lies in the way of adsorption", "eV": {"r²SCAN+rVV10": -0.87, "optB88-vdW": -0.84, "rev-vdW-DF2": -0.81, "RPBE": -0.31}, "agreement": "The slab's 3 methods with dispersion agree on the sign, and span 0.06 eV, or 7% of r²SCAN+rVV10's value. RPBE, without dispersion, has the same sign as r²SCAN+rVV10."}, "held_by": "1 bond between its O and the face's Ti", "shortest_distances_Å": {"its O to the face's Ti": 2.26}, "states": {"the surface alone": {"bonded_neighbours_Å": {"Ti77": "8 Si at 2.50 to 2.86"}, "bader_charges_e": {"Ti77": 1.23}, "work_function_eV": 2.77, "d_band_centres_from_the_fermi_level_eV": {"Ti77": 0.71}, "dipole_e_Å": 0.97}, "the free molecule": {"bonded_neighbours_Å": {"O141": "H142 0.96, H143 0.96", "H143": "O141 0.96"}, "bader_charges_e": {"O141": -1.13, "H143": 0.57}, "homo_lumo_gap_eV": {"r²SCAN+rVV10": 7.22}}, "the bound molecule": {"bonded_neighbours_Å": {"Ti77": "O141 2.26, 8 Si at 2.57 to 2.90", "O141": "H142 0.97, H143 0.97, Ti77 2.26", "H143": "O141 0.97"}, "bader_charges_e": {"Ti77": 1.33, "O141": -1.22, "H143": 0.59, "sum over the atoms from the gas": -0.03}, "work_function_eV": 2.68, "dipole_e_Å": 1.05}}, "vibrations": {"method": "r²SCAN+rVV10, harmonic, with imaginary wavenumbers written as negative", "moving_atoms": "H2O", "zero_point_energy_less_the_reactants_eV": 0.08, "wavenumbers_per_cm": [3722, 3593, 1586, 555, 508, 257, 174, 127, 87]}, "positions_Å": "Ti77 4.95 3.86 12.44; O141 5.20 3.76 14.68; H142 4.87 2.86 14.85; H143 6.17 3.68 14.73"}, "reactions": [{"sort": "the group's replacement by the co-reactant", "equation": "C₅H₁₄NSi* + H₂O → SiMe₃(NMe₂) + OH*", "reacting_bonds": {"where_the_path's_search_began": "at a Ti atom bonded to one C, eight Si and two Ti, for the first molecule that was tried", "bonds_to_form": ["H142–C98"], "bonds_to_break": ["O141–H142", "C98–Si87"], "pairs_that_the_search_drew_together": ["O141–Ti79"], "bonds_free_to_break_or_stay": ["C98–Ti79", "N110–Ti76"]}, "outcome": "One saddle was found on the path.", "values": [{"quantity": "barrier, from the bound molecule to the highest saddle", "eV": {"r²SCAN+rVV10": 0.92, "optB88-vdW": 0.85, "rev-vdW-DF2": 0.88, "RPBE": 0.84}, "agreement": "The slab's 3 methods with dispersion span 0.07 eV, or 8% of r²SCAN+rVV10's value."}, {"quantity": "energy of the highest saddle, from the reactants apart", "eV": {"r²SCAN+rVV10": 0.06, "optB88-vdW": 0.02, "rev-vdW-DF2": 0.07, "RPBE": 0.53}, "agreement": "The slab's 3 methods with dispersion agree on the sign, and span 0.05 eV, about a value near zero. RPBE, without dispersion, has the same sign as r²SCAN+rVV10."}, {"quantity": "reaction energy with all the products on the surface, from the reactants apart", "eV": {"r²SCAN+rVV10": -1.52, "optB88-vdW": -1.61, "rev-vdW-DF2": -1.48, "RPBE": -1.22}, "agreement": "The slab's 3 methods with dispersion agree on the sign, and span 0.13 eV, or 9% of r²SCAN+rVV10's value. RPBE, without dispersion, has the same sign as r²SCAN+rVV10."}, {"quantity": "reaction energy with the by-product in the gas, from the reactants apart", "eV": {"r²SCAN+rVV10": -0.4, "optB88-vdW": -0.38, "rev-vdW-DF2": -0.41, "RPBE": -1.64}, "agreement": "The slab's 3 methods with dispersion agree on the sign, and span 0.03 eV, or 7% of r²SCAN+rVV10's value. RPBE, without dispersion, has the same sign as r²SCAN+rVV10."}, {"quantity": "desorption energy of the by-product, which includes the surface's relaxation afterwards, with no barrier searched for", "eV": {"r²SCAN+rVV10": 1.12, "optB88-vdW": 1.23, "rev-vdW-DF2": 1.08, "RPBE": -0.41}, "agreement": "The slab's 3 methods with dispersion agree on the sign, and span 0.15 eV, or 13% of r²SCAN+rVV10's value. RPBE, without dispersion, has the opposite sign to r²SCAN+rVV10."}], "states": [{"state": "the path's start", "is": "a minimum", "energy_eV": -0.71, "lengths_Å": {"H142–C98": 3.37, "O141–H142": 0.97, "C98–Si87": 1.94, "O141–Ti79": 2.27, "C98–Ti79": 3.24, "N110–Ti76": 2.45}}, {"state": "the saddle", "is": "a saddle", "energy_eV": 0.06, "lengths_Å": {"H142–C98": 1.56, "O141–H142": 1.12, "C98–Si87": 2.57, "O141–Ti79": 2.05, "C98–Ti79": 3.97, "N110–Ti76": 2.46}, "angles_deg": {"O141–H142–C98": 169, "Si87–C98–H142": 70, "Ti79–C98–H142": 26}, "imaginary_wavenumber_per_cm": 564, "bonded_neighbours_Å": {"Ti76": "N110 2.46, 8 Si at 2.61 to 2.96", "Ti79": "O141 2.05, 8 Si at 2.60 to 2.95", "Si87": "Si61 2.51, Si91 2.53, Si93 2.59, Ti77 2.58, Ti55 2.66, Ti79 2.83, Ti76 2.96", "C98": "H99 1.10, H100 1.10, Si97 1.84", "N110": "C111 1.48, C109 1.48, Si97 1.83, Ti76 2.46", "O141": "H143 0.96, H142 1.12, Ti79 2.05", "H142": "O141 1.12"}, "bader_charges_e": {"Ti76": 1.35, "Ti79": 1.39, "Si87": -0.32, "C98": -1.18, "N110": -1.45, "O141": -1.24, "H142": 0.54}, "work_function_eV": 2.89, "dipole_e_Å": 0.86}, {"state": "the path's end", "is": "a minimum", "energy_eV": -1.52, "lengths_Å": {"H142–C98": 1.09, "O141–H142": 2.78, "C98–Si87": 3.49, "O141–Ti79": 1.87, "C98–Ti79": 4.88, "N110–Ti76": 2.5}, "bonded_neighbours_Å": {"Ti76": "N110 2.50, 8 Si at 2.62 to 2.87", "Ti79": "O141 1.87, 8 Si at 2.69 to 2.87", "Si87": "Si61 2.39, Si91 2.58, Si93 2.70, Ti55 2.54, Ti77 2.58, Ti76 2.85, Ti79 2.85", "C98": "H142 1.09, H100 1.09, H99 1.09, Si97 1.87", "N110": "C111 1.49, C109 1.49, Si97 1.82, Ti76 2.50", "O141": "H143 0.96, Ti79 1.87", "H142": "C98 1.09"}, "bader_charges_e": {"Ti76": 1.35, "Ti79": 1.5, "Si87": -0.59, "C98": -0.76, "N110": -1.46, "O141": -1.21, "H142": 0.05}, "work_function_eV": 2.84, "dipole_e_Å": 0.9}, {"state": "the surface after the step", "is": "a minimum", "lengths_Å": {"O141–Ti79": 1.84}, "bonded_neighbours_Å": {"Ti76": "8 Si at 2.51 to 2.83", "Ti79": "O141 1.84, 8 Si at 2.68 to 2.90", "Si87": "Si61 2.41, Si91 2.55, Si93 2.72, Ti55 2.56, Ti77 2.57, Ti76 2.83, Ti79 2.90", "O141": "H143 0.96, Ti79 1.84"}, "bader_charges_e": {"Ti76": 1.24, "Ti79": 1.51, "Si87": -0.59, "O141": -1.2}, "work_function_eV": 3.21, "dipole_e_Å": 0.58}, {"state": "the leaving gas", "is": "a molecule of SiC₅H₁₅N", "lengths_Å": {"H142–C98": 1.09}, "bonded_neighbours_Å": {"C98": "H142 1.09, H99 1.09, H100 1.09, Si97 1.87", "N110": "C111 1.45, C109 1.45, Si97 1.73", "H142": "C98 1.09"}, "bader_charges_e": {"C98": -0.73, "N110": -1.51, "H142": -0.01}, "homo_lumo_gap_eV": {"r²SCAN+rVV10": 4.74}}], "vibrations_at_its_top": {"method": "r²SCAN+rVV10, harmonic, with imaginary wavenumbers written as negative", "moving_atoms": "C5H16NOSi2", "zero_point_energy_less_the_reactants_eV": -0.05, "wavenumbers_per_cm": [3801, 3121, 3101, 3100, 3089, 3086, 3080, 3065, 3053, 3012, 3000, 2999, 2986, 2960, 2940, 1586, 1496, 1481, 1478, 1462, 1453, 1452, 1444, 1440, 1436, 1416, 1369, 1267, 1259, 1256, 1235, 1175, 1115, 1110, 1063, 1027, 905, 880, 834, 830, 802, 751, 730, 706, 690, 676, 649, 588, 457, 453, 421, 370, 356, 350, 336, 312, 300, 294, 268, 244, 236, 225, 218, 212, 201, 193, 159, 146, 129, 117, 102, 68, 56, 42, -552]}, "positions_Å": {"the saddle": "Ti55 3.61 7.79 10.39; Si61 4.47 5.22 10.26; Ti76 5.87 8.62 12.57; Ti77 4.99 3.85 12.33; Ti79 1.36 7.01 12.50; Si87 4.08 6.26 12.51; Si91 6.60 6.13 12.35; Si93 2.28 4.40 12.40; Si97 5.60 7.05 15.82; C98 4.24 6.05 15.06; H99 4.65 5.12 14.66; H100 3.59 5.71 15.88; C101 7.32 6.29 15.83; H102 7.90 6.54 14.94; H103 7.24 5.20 15.87; H104 7.88 6.62 16.70; C105 5.16 7.32 17.63; H106 4.11 7.60 17.77; H107 5.78 8.06 18.13; H108 5.31 6.37 18.14; C109 4.54 9.47 15.45; N110 5.73 8.69 15.02; C111 6.91 9.40 15.57; H112 3.63 8.97 15.12; H113 4.56 10.46 14.99; H114 4.52 9.59 16.53; H115 7.83 8.92 15.26; H116 6.86 9.45 16.67; H117 6.91 10.42 15.19; O141 1.82 7.01 14.51; H142 2.88 6.69 14.66; H143 1.64 7.83 14.99", "the surface after the step": "Ti55 3.62 7.80 10.35; Si61 4.46 5.19 10.24; Ti76 5.84 8.62 12.35; Ti77 4.97 3.86 12.36; Ti79 1.39 7.01 12.64; Si87 4.19 6.32 12.35; Si91 6.73 6.16 12.39; Si93 2.28 4.39 12.41; O141 1.55 7.04 14.47; H143 1.41 7.73 15.12"}}], "rates": {"about": "Rates are by transition-state theory, from each named method's energies on r²SCAN+rVV10's structures, with a value for each temperature. The spread is the range of the methods' logarithms. rev-vdW-DF2 and optB88-vdW are close kin, so their agreement shows little. Gases are ideal, with their translation, rigid rotation, symmetry number and spin. Calculated vibrations are r²SCAN+rVV10's harmonic ones, of the whole molecule and of the surface's light atoms that it engages. A small imaginary one counts as real, and any under 50 cm⁻¹ is raised to that. Every site is taken to cover 0.2 nm², to match the calculated one, to ignore its neighbours and to trap each molecule that strikes it while it's empty. Desorption follows from that by detailed balance. “At once” marks a constant over kT/h, about 10¹³ s⁻¹, where this theory fails and no spread is given. A reaction's rate is how fast an unreacted site is converted for good, if that were its only reaction. A layer's group that leaves as a molecule counts as lost only once it's in the gas. The rate includes the wait for a molecule, so it can't exceed the collisions, and methods that all reach that limit may still differ on the barrier. Tunnelling, other conformers and a weakly bound molecule's free gliding are left out, so the spread isn't the whole error. These are single steps on an ideal face, and not rates of growth.", "celsius": [150, 250, 350, 450], "gas_pressure_Pa": 10, "log10_collisions_with_a_site_per_second": [4.8, 4.7, 4.7, 4.7], "the_whole_molecule": {"vibrations": "calculated", "entropy_of_adsorption_J_per_mol_K_at_250_C_and_1_bar": -132, "desorption": {"log10_prefactor_per_second_at_250_C": 15.4, "arrhenius_activation_energy_eV_at_250_C": {"r²SCAN+rVV10": 0.76, "rev-vdW-DF2": 0.71, "optB88-vdW": 0.73}, "log10_rate_constant_per_second": {"r²SCAN+rVV10": [6.3, 8.1, 9.3, 10.1], "rev-vdW-DF2": [7.0, 8.6, 9.7, 10.5], "optB88-vdW": [6.7, 8.4, 9.5, 10.3], "spread": [0.7, 0.5, 0.4, 0.4]}}, "log10_share_of_sites_taken_if_it_did_not_react": {"r²SCAN+rVV10": [-1.6, -3.4, -4.6, -5.4], "rev-vdW-DF2": [-2.2, -3.9, -5.0, -5.8], "optB88-vdW": [-1.9, -3.6, -4.8, -5.6], "spread": [0.6, 0.5, 0.4, 0.4]}}, "reactions": [{"equation": "C₅H₁₄NSi* + H₂O → SiMe₃(NMe₂) + OH*", "vibrations": "calculated", "over_its_transition_state_from_the_bound_molecule": {"log10_prefactor_per_second_at_250_C": 12.4, "arrhenius_activation_energy_eV_at_250_C": {"r²SCAN+rVV10": 0.8, "rev-vdW-DF2": 0.75, "optB88-vdW": 0.73}, "log10_rate_constant_per_second": {"r²SCAN+rVV10": [2.8, 4.6, 5.9, 6.8], "rev-vdW-DF2": [3.4, 5.1, 6.3, 7.1], "optB88-vdW": [3.7, 5.3, 6.5, 7.3], "spread": [0.9, 0.7, 0.6, 0.5]}}, "log10_reverse_rate_constant_per_second": {"r²SCAN+rVV10": [-6.4, -3.0, -0.8, 0.9], "rev-vdW-DF2": [-6.0, -2.7, -0.5, 1.1], "optB88-vdW": [-7.0, -3.5, -1.2, 0.5], "spread": [1.0, 0.8, 0.7, 0.6]}, "desorption_of_its_by_product": {"log10_prefactor_per_second_at_250_C": 19.0, "arrhenius_activation_energy_eV_at_250_C": {"r²SCAN+rVV10": 1.01, "rev-vdW-DF2": 0.97, "optB88-vdW": 1.12}, "log10_rate_constant_per_second": {"r²SCAN+rVV10": [6.9, 9.2, 10.8, 11.9], "rev-vdW-DF2": [7.5, 9.7, 11.2, 12.2], "optB88-vdW": [5.6, 8.2, 9.9, 11.1], "spread": [1.9, 1.5, 1.3, 1.1]}}, "log10_chance_that_a_colliding_molecule_reacts_before_it_leaves": {"r²SCAN+rVV10": [-3.5, -3.5, -3.4, -3.3], "rev-vdW-DF2": [-3.6, -3.5, -3.4, -3.3], "optB88-vdW": [-3.0, -3.0, -3.0, -3.0], "spread": [0.6, 0.5, 0.4, 0.3]}, "log10_rate_per_site_per_second": {"r²SCAN+rVV10": [1.2, 1.3, 1.3, 1.4], "rev-vdW-DF2": [1.2, 1.2, 1.3, 1.3], "optB88-vdW": [1.8, 1.7, 1.7, 1.7], "spread": [0.6, 0.5, 0.4, 0.4]}}]}, "notes_on_the_results": {"doubts": ["This four-layer slab takes a slight (2×1) distortion, which is calculated and not a measured one."]}, "run_times": ["r²SCAN+rVV10 relaxation, with the learned potential PET-MAD choosing the steps, 7 runs (121 to 143 atoms): 122 to 296 s each on 16 vCPUs (AMD EPYC, Intel Xeon).", "r²SCAN+rVV10 single point, with a search for lower electronic states, 10 runs (121 to 143 atoms): 585 to 1,151 s each on 16 vCPUs (AMD EPYC).", "r²SCAN+rVV10 relaxation of a molecule in the DFT code, with the learned potential PET-MAD choosing the steps, 2 runs (3 to 22 atoms): 14 to 55 s each on 8 vCPUs (AMD EPYC).", "r²SCAN+rVV10 single point of a molecule in the DFT code, with a search for lower electronic states, 2 runs (3 to 22 atoms): 15 to 31 s each on 8 vCPUs (AMD EPYC).", "search for the step's paths with the learned potential PET-MAD and D3(BJ) (143 atoms): 1,411 s on 32 vCPUs (AMD EPYC).", "r²SCAN+rVV10 search for saddles and their ends in the DFT code, with the learned potential PET-MAD choosing the steps (143 atoms): 2,158 s on 16 vCPUs (AMD EPYC).", "anneals by molecular dynamics, and relaxations with a learned potential, and not DFT (121 atoms): 15 s on one shared H100.", "rev-vdW-DF2 single point of a molecule in the DFT code, with a search for lower electronic states, 2 runs (3 to 22 atoms): 9 to 25 s each on 8 vCPUs (AMD EPYC).", "optB88-vdW single point of a molecule in the DFT code, with a search for lower electronic states, 2 runs (3 to 22 atoms): 16 to 27 s each on 8 vCPUs (AMD EPYC).", "RPBE single point of a molecule in the DFT code, with a search for lower electronic states, 2 runs (3 to 22 atoms): 6 to 15 s each on 8 vCPUs (AMD EPYC).", "rev-vdW-DF2 single point, with a search for lower electronic states (140 atoms): 441 s on 16 vCPUs (AMD EPYC).", "optB88-vdW single point, with a search for lower electronic states (140 atoms): 456 s on 16 vCPUs (AMD EPYC).", "RPBE single point, with a search for lower electronic states (140 atoms): 255 s on 16 vCPUs (AMD EPYC).", "rev-vdW-DF2 single points on 4 structures in the DFT code, with a search for lower electronic states (143 atoms): 1,105 s on 16 vCPUs (AMD EPYC).", "optB88-vdW single points on 4 structures in the DFT code, with a search for lower electronic states (143 atoms): 1,129 s on 16 vCPUs (AMD EPYC).", "RPBE single points on 4 structures in the DFT code, with a search for lower electronic states (143 atoms): 1,175 s on 16 vCPUs (AMD EPYC).", "r²SCAN+rVV10 force constants by finite differences in the DFT code, 8 runs (121 to 143 atoms): 568 to 2,954 s each on 16 vCPUs (AMD EPYC).", "r²SCAN+rVV10 force constants by finite differences in the DFT code, 2 runs (3 to 22 atoms): 57 to 1,226 s each on 8 vCPUs (AMD EPYC)."]}